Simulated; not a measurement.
{"title": "Zr dissolved in ε-TaN", "series": ["Guests in ε-TaN, on the Ta site", "Zr in conducting nitrides, on a metal's site"], "method": "Plane-wave PAW DFT in our DFT code, in a neutral periodic cell of the ideal crystal, of fixed size, at 0 K, with no zero-point energy or spin–orbit coupling. The learned potential PET-OMat-S 1.0 proposed starting structures, and gives none of the values. r²SCAN relaxed them with quicker settings: a 2×2×2 k-mesh, a smearing of 0.2 eV, coarser grids, larger cores for a host's late metals, and plane waves that fade out around 390 eV. r²SCAN's energies are single points at those structures, on a 5×4×4 mesh (interpolated from a coarser one) with that cutoff at 510 eV and a search for lower electronic and magnetic states, and are extrapolated from a smearing of 0.1 eV to none. PBEsol, RPBE and optB86b-vdW gave single points on the coarse mesh, with spin only where r²SCAN has moments and with those structures stretched to each one's own lattice, and take r²SCAN's correction for the mesh. Tantalum has 13 valence electrons.", "definitions": "A solution energy is that of putting one guest atom in the crystal, and is positive where that costs energy. The guest comes from hexagonal close-packed Zr. A removed host atom goes to a reservoir at either of two limits. Each is where the host meets that pure element (body-centred cubic Ta; N₂ gas) or, if that comes first, where the other element's vacancies cost nothing. Each method has its own limits, which are named as in r²SCAN. These are outer bounds, which ignore antisites, the host's other compounds and any that the guest would form. A relaxation volume is by how much the defect would swell the crystal at a fixed shape (which the bulk modulus also assumes), from the cell's pressure. The strain energy is roughly what that swelling would take off the solution energy, and hasn't been taken off. A route's highest saddle includes the making of any vacancy, and so is its activation energy in equilibrium, along its easiest direction. Routes and sites that aren't listed aren't compared, and may be lower.", "known_errors": "These solution energies haven't been checked against measurements. In compounds, activation energies were on average 51% off the measured ones, and 9 of 10 were too high. That misses our mark for the values. In tests, a final mesh 1.6 times as dense moved 9 solution energies by 0.03 eV on average (0.9% of their size, and 0.06 eV at most). Cells of twice the size moved 15 solution energies by 0.05 eV on average (1.4% of their size, and 0.19 eV at most). VASP in our DFT code's place moved 9 solution energies by 0.01 eV on average (0.3% of their size, and 0.03 eV at most).", "doubts": ["Some of these results are doubtful; see the notes after them."], "host": {"name": "ε-TaN", "structure": "the hexagonal ε phase", "space_group": "P-62m (189)", "r²SCAN lattice constants, Å": [5.201, 5.201, 2.909], "r²SCAN bulk modulus, GPa": 324, "supercell": "270 sites, at least 14.55 Å from their images", "formation energy, eV per atom": {"r²SCAN": -1.35, "PBEsol": -1.34, "RPBE": -0.98, "optB86b-vdW": -1.34}, "r²SCAN mean Bader charges, e": {"Ta": 1.72, "N": -1.72}, "r²SCAN chemical potentials, in eV from the pure elements'": {"Ta-rich": {"Ta": 0.0, "N": -2.7}, "N-rich": {"Ta": -2.7, "N": 0.0}}}, "sites": {"on the Ta site": {"solution energy, eV": {"against pure Ta": {"r²SCAN": -1.45, "PBEsol": -1.37, "RPBE": -1.4, "optB86b-vdW": -1.43}, "Ta-rich": {"r²SCAN": -1.45, "PBEsol": -1.37, "RPBE": -1.4, "optB86b-vdW": -1.43}, "N-rich": {"r²SCAN": -4.15, "PBEsol": -4.06, "RPBE": -3.37, "optB86b-vdW": -4.11}}, "agreement": "r²SCAN, PBEsol, RPBE and optB86b-vdW put its value against pure Ta from -1.45 to -1.37 eV, a spread of 6% of r²SCAN's value.", "in r²SCAN": {"guest's nearest atoms' distances, Å": {"N": [2.22, 2.22, 2.22, 2.22, 2.22, 2.22]}, "guest's Bader charge, e": 1.97, "guest's Bader volume, Å³": 10.8, "guest's moment, μB": 0.0, "relaxation volume, Å³": 3.0, "those distances in the perfect crystal, Å": {"N": [2.16, 2.16, 2.16, 2.16, 2.16, 2.16]}, "guest's distance from the site, Å": 0.0, "largest move of a host atom, Å": 0.05, "strain energy of the fixed cell, eV": 0.0, "atoms around the guest (x y z from it, Å)": "N -0.57 -1.53 -1.49; N -0.57 -1.53 1.49; N -1.05 1.26 -1.49; N 1.61 0.28 -1.49; N -1.05 1.26 1.49; N 1.61 0.28 1.49; Ta 0.00 0.00 -2.92; Ta 0.00 0.00 2.92; Ta 0.00 -3.01 0.00; Ta -2.61 1.51 0.00; Ta 2.61 1.51 0.00; Ta 2.60 -1.50 1.46; Ta 2.60 -1.50 -1.46; Ta -2.60 -1.50 -1.46; Ta -2.60 -1.50 1.46; Ta 0.00 3.01 -1.46; Ta 0.00 3.01 1.46", "each Wyckoff site's energy over the lowest, with the quicker settings, eV": [["1a", 0.46], ["2d", 0.0]]}}}, "compared": {"Ta-rich": {"each route's highest saddle over the guest on its lowest site, eV": {"by Ta vacancies": {"r²SCAN": 6.56, "PBEsol": 6.8, "RPBE": 5.74, "optB86b-vdW": 6.55}}}, "N-rich": {"each route's highest saddle over the guest on its lowest site, eV": {"by Ta vacancies": {"r²SCAN": 3.86, "PBEsol": 4.11, "RPBE": 3.78, "optB86b-vdW": 3.87}}}}, "notes_on_the_results": {"doubts": ["The route by Ta vacancies has doubts, which its own record lists."]}, "run_times": ["r²SCAN relaxation of the perfect supercell, in our DFT code (270 atoms): 568 s on 16 vCPUs (AMD EPYC).", "r²SCAN single points at the full cutoff, on the fine mesh with a search for lower electronic states, and on the coarse mesh, in our DFT code (270 atoms): 63 s on one H200.", "single points in PBEsol, RPBE, optB86b-vdW, in our DFT code (270 atoms): 1,193 s on 8 vCPUs (AMD EPYC).", "relaxations of a reference crystal or molecule in each functional, in our DFT code, 8 runs (1 to 6 atoms): 5 to 84 s each on 8 vCPUs (AMD EPYC, Intel Xeon).", "a search for single sites' forms with the learned potential PET-OMat-S 1.0, which only proposes structures (270 atoms): 470 s on 4 vCPUs (Intel Xeon).", "r²SCAN relaxations of one site, in our DFT code (270 atoms): 1,206 s on 8 vCPUs (Intel Xeon 6975P-C).", "r²SCAN single points at the full cutoff, on the fine mesh with a search for lower electronic states, and on the coarse mesh, in our DFT code (270 atoms): 85 s on one H100.", "single points in PBEsol, RPBE, optB86b-vdW, in our DFT code (270 atoms): 21 s on one H100."]}